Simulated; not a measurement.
{"reaction": "Al(OAc)3 → Al(OAc)2 + OAc", "what": "Loss of OAc from tris(acetato)aluminium as a radical, in the gas", "ligands": {"OAc": "acetato"}, "about": "Each species is calculated as one uncharged molecule in vacuum, in its lowest form found, whatever its form in a real solid, liquid or vapour. Molecules are chosen to fill series, and some have never been made.", "series": ["Loss of OAc from M(OAc)3 as a radical, in the gas", "Loss of X from AlX3 as a radical, in the gas", "Loss of OAc from Al(OAc)Z2 as a radical, in the gas"], "method": {"program": "The DFT code, in Gaussian basis sets, with all electrons and scalar relativity (X2C).", "structures": "Shapes, conformers and spins were searched with the learned potential OrbMol-v2. The lowest few of each spin were then relaxed in PBE0-D3(BJ), which also gave the harmonic vibrations. That used x2c-TZVPPall on C and H, and the energies' basis on other atoms.", "energies": "Single points on those structures, each with a search for lower electronic states, in x2c-TZVPPall (quadruple zeta from K on) with added diffuse functions, and with no counterpoise correction. Open shells are unrestricted, and so is a singlet where that lowers it. Each species has the spin that is lowest in ωB97M-V, which is the main method. ωB97M(2) is a double hybrid.", "CCSD(T)": "On restricted Hartree–Fock orbitals, in x2c-TZVPPall, plus MP2's change on going to x2c-QZVPPall with added diffuse functions. Hf to Hg instead have cc-pwCVTZ-PP and cc-pwCVQZ-PP, with core potentials. The valence is correlated, with any shells just under it, and the rest is frozen. It isn't extrapolated to a complete basis. Where CCSD(T)'s reference wasn't Hartree–Fock's lowest determinant, both runs of MP2 kept that reference, by maximum overlap. ", "thermal_terms": "An ideal gas at 1 bar, of rigid rotors with PBE0-D3(BJ)'s unscaled harmonic vibrations. The entropy of modes under about 100 cm⁻¹ is damped by Grimme's formula. Only one conformer counts, so entropies and free energies of floppy molecules are rough. All the methods share these terms, and the spin–orbit shift.", "charges_and_bond_orders": "Intrinsic charges and spin populations come from the DFT code's own form of intrinsic atomic orbitals, and bond orders are Wiberg–Mayer indices in similar orbitals.", "spin_orbit_coupling": "Only degenerate radicals' first-order lowering is counted, from their PBE0 orbitals, or for a free atom from the DFT code's built-in PBE atom."}, "check_against_measurements": "This reaction counts as unchecked, as the check had too few cases like it. On 36 measured main-group bond enthalpies (nearly all to H, halogens or alkyls, and none of them to Ga or In), ωB97M-V is off by a mean of 10 kJ/mol (3.1%), and passes the marks that were set beforehand.", "check_of_the_search": "Of 139 random reactions that were searched again, with 2.5 times the effort and other random starts, 0 of 263 species and 2 of 32 saddles came out over 4 kJ/mol lower. The largest fall in a barrier was 41 kJ/mol (13%). The reaction enthalpies moved by a mean of 0.1 kJ/mol (0.04%). That leaves out 1 whose repeat hadn't ended.", "doubts": ["Some of these results are doubtful; see the notes after them."], "products_less_reactants": {"enthalpy_at_298_K_kJ_per_mol": {"ωB97M-V": 603.8, "PBE0-D3(BJ)": 553.9, "r²SCAN-D4": 544.4, "ωB97M(2)": 585.4, "CCSD(T)": 588.9}, "agreement": "The 5 values agree on its sign. They span 59 kJ/mol, or 10% of ωB97M-V's.", "its_parts_kJ_per_mol": {"ωB97M-V electronic energy": 616.9, "spin–orbit shift": 0.0, "PBE0-D3(BJ) zero-point energy": -15.5, "heating to 298 K": 2.4}, "PBE0-D3(BJ)_entropy_at_298_K_J_per_mol_K": 213, "ωB97M-V_Gibbs_energy_at_1_bar_kJ_per_mol": {"298 K": 540, "500 K": 496, "700 K": 453}, "D3(BJ)_dispersion's_part_of_PBE0's_value_kJ_per_mol": 10.9}, "the_broken_bond_in_PBE0-D3(BJ)": {"ligand": "OAc", "binds": "by 2 of its 2 possible donor atoms", "distances_Å": {"Al–O": [1.918, 1.919]}, "sum_of_those_bonds'_orders": 0.76, "ligand's_intrinsic_charge_e": -0.48, "ligand's_Bader_charge_e": -0.85, "electronic_energy_to_part_the_unrelaxed_fragments_kJ_per_mol": 580, "their_relaxation_afterwards_kJ_per_mol": {"the rest": -7, "the ligand": -7}}, "ceilings_on_the_rate": {"method": "A rough ceiling, as no path was searched: the equilibrium constant, times the rate at which the two products would rejoin if every collision of hard spheres 5 Å across did so, and at most kT/h. A barrier to rejoining, a change of spin or the need to line up makes the real rate lower, perhaps by powers of ten. It's the forward rate alone, in the high-pressure limit, so a small molecule at a reactor's pressure can be far slower, and a surface far faster. The rates aren't checked against measurements, and an error of 10 kJ/mol changes one 8-fold at 300 °C. The methods share their entropies, whose error can be tenfold too, and isn't in the spread.", "200 °C": {"log10_of_the_rate_per_s": {"ωB97M-V": -45.7, "PBE0-D3(BJ)": -40.2, "r²SCAN-D4": -39.1, "ωB97M(2)": -43.6, "CCSD(T)": -44.0}, "spread_across_methods_in_powers_of_ten": 6.6, "in_ωB97M-V": {"set_by": "the products' parting", "ΔH_kJ_per_mol": 603, "log10_of_the_prefactor_of_exp(−ΔH/RT)_per_s": 20.8}}, "300 °C": {"log10_of_the_rate_per_s": {"ωB97M-V": -34.1, "PBE0-D3(BJ)": -29.5, "r²SCAN-D4": -28.7, "ωB97M(2)": -32.4, "CCSD(T)": -32.7}, "spread_across_methods_in_powers_of_ten": 5.4, "in_ωB97M-V": {"set_by": "the products' parting", "ΔH_kJ_per_mol": 602, "log10_of_the_prefactor_of_exp(−ΔH/RT)_per_s": 20.8}}, "400 °C": {"log10_of_the_rate_per_s": {"ωB97M-V": -25.9, "PBE0-D3(BJ)": -22.1, "r²SCAN-D4": -21.3, "ωB97M(2)": -24.5, "CCSD(T)": -24.8}, "spread_across_methods_in_powers_of_ten": 4.6, "in_ωB97M-V": {"set_by": "the products' parting", "ΔH_kJ_per_mol": 601, "log10_of_the_prefactor_of_exp(−ΔH/RT)_per_s": 20.7}}}, "species": [{"species": "Al(OAc)3", "name": "tris(acetato)aluminium", "formula": "C6H9AlO6", "spin": "singlet", "starts_relaxed": {"by the learned potential": 32, "by DFT, until clearly higher": 1}, "in_PBE0-D3(BJ)": {"bonds_to_the_centre": [{"ligand": "OAc", "count": 3, "binds": "by 2 of its 2 possible donor atoms", "distances_Å": {"Al–O": [1.917, 1.919]}, "sum_of_those_bonds'_orders": 0.76, "ligand's_intrinsic_charge_e": -0.48}], "angles_degrees": {"O–Al–O": [68, 98, 99, 160, 161]}, "centre's_charge_e": {"intrinsic": 1.44, "Bader": 2.56}, "dipole_moment_D": 0.17, "highest_filled_level_eV": -8.86, "orbital_gap_eV": 8.64, "zero_point_energy_kJ_per_mol": 414.0, "entropy_at_298_K_J_per_mol_K": 497, "strongest_harmonic_infrared_bands_[cm⁻¹,km/mol]": [[544, 276], [747, 350], [1448, 175], [1554, 1050], [1628, 557]], "atoms_Å": "Al 0.000 0.000 0.000; O -0.290 1.884 -0.200; C 0.853 2.067 0.317; C 1.397 3.428 0.553; O 1.493 1.021 0.641; H 2.481 3.399 0.625; H 1.071 4.104 -0.234; H 0.993 3.794 1.500; O 0.445 -1.686 0.803; C -0.318 -1.372 1.766; C -0.558 -2.288 2.910; O -0.887 -0.242 1.683; H -1.439 -2.891 2.680; H -0.764 -1.718 3.813; H 0.290 -2.955 3.047; O -1.403 -0.629 -1.148; C -0.542 -0.707 -2.076; C -0.890 -1.205 -3.430; O 0.639 -0.358 -1.773; H -1.923 -0.961 -3.668; H -0.789 -2.293 -3.426; H -0.207 -0.799 -4.172"}}, {"species": "Al(OAc)2", "name": "bis(acetato)aluminium", "formula": "C4H6AlO4", "spin": "doublet", "⟨S²⟩_in_ωB97M-V": 0.75, "starts_relaxed": {"by the learned potential": 32, "by DFT, until clearly higher": 1}, "in_PBE0-D3(BJ)": {"bonds_to_the_centre": [{"ligand": "OAc", "count": 2, "binds": "by 2 of its 2 possible donor atoms", "distances_Å": {"Al–O": [1.892, 1.978]}, "sum_of_those_bonds'_orders": 0.8, "ligand's_intrinsic_charge_e": -0.48}], "angles_degrees": {"O–Al–O": [68, 96, 109, 152]}, "centre's_charge_e": {"intrinsic": 0.96, "Bader": 1.79}, "centre's_intrinsic_spin_population": 0.88, "dipole_moment_D": 2.37, "highest_filled_level_eV": -5.02, "orbital_gap_eV": 3.52, "zero_point_energy_kJ_per_mol": 273.5, "entropy_at_298_K_J_per_mol_K": 426, "strongest_harmonic_infrared_bands_[cm⁻¹,km/mol]": [[733, 175], [1447, 100], [1526, 503], [1588, 130], [1611, 286]], "atoms_Å": "Al 0.000 0.000 0.000; O 0.917 1.352 -0.954; C 0.102 2.221 -0.492; C 0.261 3.662 -0.812; O -0.812 1.785 0.258; H 0.498 3.780 -1.868; H 1.107 4.051 -0.240; H -0.636 4.215 -0.548; O 0.601 -1.492 -1.152; C -0.588 -1.545 -1.566; C -1.054 -2.562 -2.543; O -1.397 -0.685 -1.077; H -0.210 -3.011 -3.059; H -1.748 -2.106 -3.247; H -1.596 -3.338 -1.998"}}, {"species": "OAc", "name": "the neutral radical of the acetato ligand", "formula": "C2H3O2", "smiles": "CC([O])=O", "spin": "doublet", "⟨S²⟩_in_ωB97M-V": 0.757}], "notes_on_the_results": {"doubts": ["The DFT code warned of OAc in CCSD(T) (other roots, reference not lowest), so that method's value is less sure."]}, "run_times": ["search over shapes, conformers and spins, with the learned potential OrbMol-v2, 3 runs (7 to 22 atoms): 19 to 178 s each on 4 vCPUs (AMD EPYC).", "PBE0-D3(BJ) relaxations and vibrations, in the DFT code, 2 runs (15 to 22 atoms): 191 to 398 s each on 8 vCPUs (AMD EPYC).", "single points in four functionals, with PBE0's charges and bond orders, in the DFT code, 2 runs (15 to 22 atoms): 101 to 175 s each on 8 vCPUs (AMD EPYC).", "PBE0-D3(BJ) relaxations and vibrations, in the DFT code (7 atoms): 73 s on 4 vCPUs (AMD EPYC).", "single points in four functionals, with PBE0's charges and bond orders, in the DFT code (7 atoms): 21 s on 4 vCPUs (AMD EPYC).", "CCSD(T) in a triple-zeta basis, and MP2 in a quadruple-zeta one, in the DFT code (22 atoms): 28 s on one H200.", "CCSD(T) in a triple-zeta basis, and MP2 in a quadruple-zeta one, in the DFT code, in which at least one calculation stopped for want of memory (15 atoms): 74 s on 16 vCPUs (AMD EPYC).", "CCSD(T) in a triple-zeta basis, and MP2 in a quadruple-zeta one, in the DFT code (15 atoms): 799 s on 32 vCPUs (AMD EPYC).", "CCSD(T) in a triple-zeta basis, and MP2 in a quadruple-zeta one, in the DFT code, 2 runs (7 atoms): 58 to 77 s each on 8 vCPUs (AMD EPYC, Intel Xeon).", "PBE0-D3(BJ) single points of the two unrelaxed fragments, in the DFT code (15 atoms): 8 s on 8 vCPUs (AMD EPYC)."]}